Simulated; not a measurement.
{"formula": "Ni2RhIr", "space_group": "I-4m2", "property": "altermagnetism and spin splitting", "method": {"name": "r²SCAN", "program": "dft", "known_error": "Its classing of a given order agreed with a second analysis for all 137 antiferromagnets in our tests, so it is as sure as the calculated order and structure."}, "notes": ["The values leave out spin–orbit coupling."], "caution": "The crystal's structure or ground state is in some doubt; see the notes after the results.", "structure": {"cell": {"a": 3.627, "c": 7.465}, "sites": [["Ni", "2a", 0, 0, 0], ["Ni", "2c", 0, 0.5, 0.25], ["Rh", "2b", 0, 0, 0.5], ["Ir", "2d", 0, 0.5, 0.75]], "relaxed_in": "r²SCAN", "starting_structure": "a calculated one from the Alexandria database"}, "values": {"is_altermagnet": false, "largest_spin_moment_within_a_sphere_μB": 0.4}, "ground_state": {"method": "r²SCAN", "program": "dft", "energy_above_hull_meV_per_atom": 24, "magnetic_order": "antiferromagnetic", "kind_of_order_is_decided_in_this_method": false}, "notes_on_the_results": {"notes": ["In the calculated order, spins are opposed in 3/4 of the Ni1–Ni2 pairs at 2.60 Å and in half of the Ni1–Ni1 pairs at 3.63 Å. An element's sites are numbered as they come in the structure. The real crystal's pattern can be another.", "It isn't an altermagnet, since a translation takes one spin's atoms to the other's, which makes the two spins' bands the same at every k-point. None of the orders that were searched is one.", "The remaining notes are on the crystal's structure and ground state.", "The magnetic order is undecided, since the lowest states are too close to rank with confidence. DFT often gives a metal weak moments that the real one lacks, so this one's may not be real."]}}